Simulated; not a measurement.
{"material": "amorphous Zr₅₃B₂₅Nb₂₂", "nominal_atomic_percent": {"B": 25.0, "Nb": 22.0, "Zr": 53.0}, "how_its_cells_were_made": "The learned potential PET-MAD-S 1.6 cooled 6 melts of about 100 atoms (starting temperature 4000 to 4200 K) at 110 to 120 K/ps, with its pressure corrected to DFT's, to 45% of their starting temperature, and then to 300 K in a few ps. VASP, in r²SCAN at one k-point, without spin, then relaxed each glass's atoms and volume at 0 K. So fast a quench leaves more disorder than a real glass has, and the composition may really crystallise or unmix.", "cells": 6, "density": {"method": "The volume that VASP's r²SCAN gave after the learned potential's quench.", "known_error": "Against 31 measured amorphous metals it was 3% high on average, and its root-mean-square error in a change was 9%.", "g_per_cm3": 6.64}, "resistivity": {"method": "Calculated by the Kubo–Greenwood formula, in r²SCAN without spin, by our plane-wave PAW DFT code, at 500 eV on a shifted 3×3×3 mesh. The formula's delta function is broadened to a half-width of 0.1 eV at 1/e of its height. The cells' conductivities are averaged over the axes and then over the cells. The structure is VASP's relaxed one, with no thermal motion, so the temperature enters only by the Fermi function. Spin–orbit coupling, localisation beyond the cell, and a real sample's impurities, voids and surfaces are left out.", "known_error": "It narrowly missed our bar on 93 measured amorphous metals with under 40% of Mn, Fe and Co. It was about 10% low on average, and the root-mean-square error of the logarithm was 26% (32% among films), against 53% for one constant. By a split made afterwards, the 71 that are based on transition metals give 21% against 28%, with 83% of clearly different pairs in the right order, where our bar is 85%. All ten that measure over 300 µΩ cm came out at 0.4 to 0.7 of that. Only one of the 93 held nitrogen, and none was a boride or phosphide of an early transition metal.", "numerical_tests": "In tests on other cells, a 4×4×4 mesh moved seven resistivities by −2 to +7%. In PBEsol, 200 atoms moved three glasses' by about 1%, and raised a better conductor's by 19%. Our own sum on VASP's matrix elements agreed within 3% in three cells, in r²SCAN and PBEsol.", "cautions": ["Some of these results are doubtful; see the notes after them."], "at_300_k_microohm_cm": 170.0, "its_standard_error_over_the_cells": 3.0, "by_cell_microohm_cm": {"1": 174.0, "2": 168.0, "3": 160.0, "4": 168.0, "5": 168.0, "6": 183.0}, "at_other_broadenings_microohm_cm": {"0.05 eV": 180.0, "0.2 eV": 164.0, "0.4 eV": 158.0}, "notes_on_the_results": {"cautions": ["In cells 1, 2, 4, 5 and 6, the program found no broadening at which the conductivity is level at 300 K.", "Among the checked alloys that were calculated at 100 to 200 µΩ cm, one constant did as well as this method (22%), so a small difference from another such alloy may not be real."]}}, "thermal_conductivity": {"method": "The electrons' part is from the same Kubo–Greenwood sums, in r²SCAN without spin, by our plane-wave PAW DFT code. The vibrations' part is by the harmonic theory of Allen and Feldman, in r²SCAN without spin, by our plane-wave PAW DFT code. That relaxed the atoms of cells 1 and 2 again, and found the force constants by perturbation theory, at 500 eV and Γ with the levels smeared by 0.2 eV. They were interpolated to 4×4×4 wavevectors, and the theory's delta function was given a standard deviation of 0.56 to 0.57 meV. The structure is frozen at every temperature. Anharmonicity and the long free paths of sound waves are left out.", "known_error": "It failed our check on 17 totals from laboratories, with a root-mean-square error of the logarithm of 44%, against 42% for a guess from one resistivity for all. Without one paper's three Fe–Sn films, whose values are indirect, those are 27 and 39%. By a split made afterwards, the seven non-magnetic ones, all bulk glasses of Zr or Pd, give 9 and 15%, but are too few to judge by. The electrons' part has the resistivity's error. In five non-magnetic glasses the vibrations' part was 0.4 to 0.8 of what the measured total leaves after the Wiedemann–Franz law. Only room temperature was compared.", "total_at_300_k_w_per_m_k": 4.93, "electrons_part_at_300_k_w_per_m_k": 4.37, "their_lorenz_number_v2_per_k2": 2.48e-08, "vibrations_part_at_300_k_w_per_m_k": 0.57, "total_by_temperature_w_per_m_k": {"100 K": 1.89, "150 K": 2.67, "200 K": 3.43, "250 K": 4.18, "300 K": 4.93, "400 K": 6.45, "500 K": 7.97, "600 K": 9.5}}, "thermopower": {"method": "The same Kubo–Greenwood sums, in r²SCAN without spin, by our plane-wave PAW DFT code.", "known_error": "It isn't converged in the mesh or the broadening, and halving or doubling that flipped its sign in about a third of 270 alloys. In three papers' nine glasses, eight of them based on Ca or Ga, its sign was right, and its root-mean-square error was 4 µV/K, against 6 for guessing zero. It didn't follow their changes with composition.", "at_300_k_microvolt_per_k": 2.6, "its_standard_error_over_the_cells": 0.9, "at_other_broadenings_microvolt_per_k": {"0.05 eV": 2.3, "0.2 eV": 1.9}}, "density_of_states": {"method": "Our sums over the same levels, in r²SCAN without spin, by our plane-wave PAW DFT code, each broadened by exp(−x²/s²) with s = 0.15 eV, and counting both spins.", "known_error": "It wasn't checked against measurements. A measured Sommerfeld coefficient is larger than the bare one, by the electrons' coupling to vibrations and spins.", "at_the_fermi_level_per_ev_and_atom": 0.79, "bare_sommerfeld_coefficient_mj_per_k2_and_mole_of_atoms": 1.9, "by_depth_below_the_fermi_level_per_ev_and_atom": {"0.5 eV": 0.95, "1 eV": 1.03, "1.5 eV": 1.0, "2 eV": 0.94, "2.5 eV": 0.8, "3 eV": 0.63, "3.5 eV": 0.51, "4 eV": 0.38, "4.5 eV": 0.24, "5 eV": 0.07, "5.5 eV": 0.06, "6 eV": 0.05, "6.5 eV": 0.05, "7 eV": 0.27, "7.5 eV": 0.14, "8 eV": 0.1}}, "thermodynamics": {"method": "Our harmonic sums over the modes of cells 1 and 2, in r²SCAN without spin, by our plane-wave PAW DFT code, at constant volume and with no part for electrons or spins.", "known_error": "They weren't checked against measurements. They leave out anharmonicity, expansion, the glass transition and the configurational entropy.", "heat_capacity_j_per_g_k": {"100 K": 0.189, "150 K": 0.241, "200 K": 0.272, "250 K": 0.292, "300 K": 0.306, "400 K": 0.322, "500 K": 0.331, "600 K": 0.336}, "vibrational_entropy_at_300_k_j_per_k_and_mole_of_atoms": 30.1, "zero_point_energy_mev_per_atom": 43.3}, "run_times": ["r²SCAN ground state and Kubo–Greenwood sums in our DFT code, 6 runs (98 to 102 atoms): 205 to 268 s each on 16 vCPUs (AMD EPYC).", "r²SCAN relaxation, perturbation theory and Allen–Feldman sums in our DFT code, 2 runs (98 to 102 atoms): 603 to 764 s each on 16 vCPUs (AMD EPYC)."]}